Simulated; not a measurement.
{"formula": "Ti4Ni3Zn", "space_group": "R-3m", "property": "electric field gradients and quadrupole couplings", "method": {"name": "r²SCAN", "program": "our DFT code", "known_error": "In our tests on 74 crystals, none a known magnet or with a U, 83 quadrupole couplings lay typically 10% from the measured ones, but small ones can be far off, and in four salts with nearly degenerate d orbitals Fe's Mössbauer splittings were mostly 1.6 to 3 times too large."}, "notes": ["The gradients are for atoms at rest. Vzz is the tensor's principal value of largest size. A coupling is the size of eQVzz/h, for the isotope's tabulated quadrupole moment Q (Stone, IAEA, INDC(NDS)-0833, 2021). A site's number counts its element's sites in the structure's order.", "The gradients are those of the magnetic state, whose order, uneven filling of the orbitals or slight distortion can give a site a gradient or an asymmetry that the structure's symmetry forbids. Where it makes a site's atoms differ, the largest is given. An NQR line leaves out the hyperfine field of that order, which would split it.", "The remaining notes are on the crystal's structure and ground state.", "r²SCAN can give a metal moments that are too large, or that the real one lacks, and can choose the wrong order."], "caution": "Some of these results are doubtful; see the notes after them.", "structure": {"cell": {"a": 4.27, "c": 21.086}, "sites": [["Ti", "6c", 0, 0, 0.1186], ["Ti", "6c", 0, 0, 0.3701], ["Ni", "3a", 0, 0, 0], ["Ni", "6c", 0, 0, 0.2377], ["Zn", "3b", 0, 0, 0.5]], "relaxed_in": "r²SCAN", "starting_structure": "a calculated one from the Alexandria database"}, "values": {"sites": {"Ti1": {"Vzz_1e21_V_per_m2": 0.52, "asymmetry": 0.37, "isotope": "49Ti", "quadrupole_coupling_size_MHz": 3.09, "highest_NQR_line_MHz": 0.652}, "Ti2": {"Vzz_1e21_V_per_m2": 0.61, "asymmetry": 0.96, "isotope": "49Ti", "quadrupole_coupling_size_MHz": 3.65, "highest_NQR_line_MHz": 0.705}, "Ni1": {"Vzz_1e21_V_per_m2": 1.24, "asymmetry": 0.94, "isotope": "61Ni", "quadrupole_coupling_size_MHz": 4.87, "highest_NQR_line_MHz": 2.77}, "Ni2": {"Vzz_1e21_V_per_m2": 1.54, "asymmetry": 0.63, "isotope": "61Ni", "quadrupole_coupling_size_MHz": 6.02, "highest_NQR_line_MHz": 3.2}, "Zn": {"Vzz_1e21_V_per_m2": -1.43, "asymmetry": 0.04, "Vzz_axis": "towards a neighbouring Ti", "isotope": "67Zn", "quadrupole_coupling_size_MHz": 4.23, "highest_NQR_line_MHz": 1.27}}}, "ground_state": {"method": "r²SCAN", "program": "our DFT code", "energy_above_hull_meV_per_atom": 66, "magnetic_order": "antiferromagnetic"}, "notes_on_the_results": {"notes": ["The gradient at Ni1 and Ni2 is less sure than the known error says. In our repeats of gradients over 0.3 × 10²¹ V/m² that passed our other checks, our DFT code's and VASP's sizes differed by over a quarter at 17 of 48 sites of Ni and 12 of 44 of Ir, against 4% of all others.", "At Ti1, Ti2, Ni1 and Ni2, a coarser mesh of k-points may change the gradient by up to a quarter, or by 0.04 × 10²¹ V/m² where it is small.", "Where the asymmetry is near 1, Vzz's sign and axis say little.", "The remaining notes are on the crystal's structure and ground state.", "In its magnetic order, a distortion strains the crystal by up to 2.2% and shifts atoms by up to 0.06 Å, which is averaged out in the structure that is given."]}, "run_times": {"this_property": ["Our DFT code, r²SCAN single point with electric field gradients, 2 runs (16 atoms, spin-polarised): 91 s (432 k-points) and 2.3 min (960 k-points) on 16 vCPUs (AMD EPYC)."]}}